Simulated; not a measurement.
{"material": "amorphous Hf₃₈Zr₃₆Ta₂₆ oxide", "family": "amorphous high-κ oxides", "design": {"base": "Zr", "second": "Ta", "second_percent": 26, "third": "Hf", "third_percent": 38, "fourth": null, "fourth_percent": 0, "nitrogen": 0}, "nominal_atomic_percent": {"Hf": 12.14, "O": 68.05, "Ta": 8.31, "Zr": 11.5}, "method": "One cell of this glass, which learned potentials quenched from the melt and DFT then relaxed. One cell's values scatter about the glass's. Springs kept the hot anions from pairing. So fast a quench leaves more disorder than a real glass has, and the composition may really crystallise or unmix. VASP then calculated the cells in r²SCAN+rVV10 at one k-point, without spin. A cell counts as relaxed if no force is over 0.15 eV/Å. A learned potential proposes how the ions follow a strain or a field, and directions in which it slides are pinned. That can leave one cell's modulus a fifth too high. The moduli are Voigt's averages, an upper bound. Neighbours are counted within 1.32 times the cation's usual distance to its three nearest anions, and their means are over the cations. The mean bond length averages each kind of bond's median. The formation energy is from the elements' crystals and molecules, whose runs had their own cutoff and k-meshes, with no correction. The electrons' responses are plain r²SCAN's. The spectrum is of independent electrons on a finer mesh, with the empty bands raised by HSE06's shift. Tauc's line is fitted where α is 30,000 to 200,000 per cm, and no gap is given where it ends well below the cells' lowest transitions. The index is at 633 nm, from ε∞ in a finite field, with that spectrum's dispersion.", "check_against_measurements": {"summary": "Against measurements on dense films and bulk glasses of oxides and oxynitrides, this method's mean error, and its root-mean-square error in a change, were: density 1% low and 5% (45 cases); Young's modulus 18% low and 21% (29 cases); index 1% high and 3% (34 cases); dielectric constant κ 3% low and 37% (76 cases); Tauc gap 13% low and 23% (31 cases, and 1 with no value). Over amorphous materials of all sorts, they were 1% high and 2% for 50 bond lengths, and 1% high and 13% for 53 coordination numbers. No formation energy or thermal conductivity was compared.", "properties": {"density": {"bar": "met", "least_change_taken_as_resolved": "12%"}, "Young's modulus": {"bar": "missed, with an error in a change of 21% (23% among films), against a bar of 11% and 64% for predicting no change", "least_change_taken_as_resolved": "26%"}, "refractive index": {"bar": "missed, with an error in a change of 4.1% among films, against a bar of 3.5% and 19% for predicting no change", "least_change_taken_as_resolved": "7%"}, "dielectric constant κ": {"bar": "missed, with an error in a change of 37% (45% among films), against a bar of 15% and 90% for predicting no change", "least_change_taken_as_resolved": "57%"}, "Tauc gap": {"bar": "missed, with an error in a change of 23%, against a bar of 9% and 39% for predicting no change", "least_change_taken_as_resolved": "26%"}, "mean bond length": {"bar": "missed, with an error in a change of 2.7% among films, against a bar of 2% and 22% for predicting no change", "least_change_taken_as_resolved": "4%"}, "mean coordination number": {"bar": "missed, with an error in a change of 13% (15% among films), against a bar of 10% and 69% for predicting no change", "least_change_taken_as_resolved": "17%"}}}, "known_limit": "In the comparison with measurements, five of nine films with much La or Zr had a calculated κ of 1.6 to 1.8 times the measured one, though two of LaLuO₃ had a third too little. So a rise in κ that comes from adding either may not be real.", "atoms_in_the_cell": {"Hf": 12, "O": 68, "Ta": 8, "Zr": 12}, "density_g_per_cm3": 7.76, "youngs_modulus_gpa": 125.071, "mean_coordination": 6.5, "mean_bond_length_angstrom": 2.096, "formation_energy_ev_per_atom": -3.518, "bulk_modulus_gpa": 123.517, "shear_modulus_gpa": 46.975, "failures": [], "structure_from_the_learned_potential": {"cubic_cell_side_angstrom": 10.837, "positions_angstrom": {"Hf": [[2.746, 10.578, 3.62], [2.227, 0.726, 6.798], [8.208, 1.06, 0.545], [0.386, 2.116, 9.281], [0.243, 10.362, 0.764], [7.431, 6.296, 7.968], [3.662, 7.307, 7.708], [9.647, 2.915, 2.522], [5.049, 1.525, 9.604], [9.846, 6.362, 5.787], [0.777, 5.475, 8.571], [5.824, 6.854, 10.388]], "O": [[4.068, 5.773, 0.05], [10.086, 8.08, 1.759], [9.905, 6.614, 7.948], [4.345, 2.756, 0.158], [2.985, 5.382, 8.425], [9.312, 1.474, 9.484], [0.466, 4.746, 6.587], [6.232, 6.53, 4.191], [3.868, 6.184, 2.776], [0.453, 6.477, 4.393], [6.583, 1.71, 4.85], [6.984, 2.096, 9.484], [8.793, 4.886, 5.07], [1.759, 3.566, 9.358], [1.477, 10.049, 7.965], [1.592, 7.399, 8.054], [4.534, 3.517, 2.888], [0.701, 3.028, 3.289], [2.15, 8.64, 4.392], [1.537, 0.861, 4.916], [3.388, 0.903, 8.525], [6.67, 9.165, 3.179], [2.641, 1.461, 2.428], [2.717, 2.722, 6.385], [2.401, 4.323, 4.384], [7.658, 10.41, 9.979], [9.197, 6.564, 10.787], [9.693, 10.184, 4.233], [7.898, 7.266, 6.344], [10.244, 9.156, 9.94], [2.281, 4.076, 1.028], [4.503, 3.363, 8.611], [6.053, 0.246, 7.921], [5.27, 8.229, 6.017], [5.638, 4.179, 5.932], [7.396, 7.787, 9.282], [0.529, 1.833, 7.328], [6.433, 8.409, 0.677], [3.895, 8.033, 9.899], [3.398, 6.209, 6.011], [3.695, 8.952, 2.028], [6.28, 5.878, 1.381], [1.038, 10.056, 2.554], [1.146, 6.203, 10.544], [8.893, 7.596, 4.113], [9.064, 10.22, 1.211], [8.327, 3.131, 0.8], [8.124, 1.418, 2.795], [6.969, 3.882, 3.384], [1.383, 0.586, 10.217], [1.448, 6.973, 2.199], [6.247, 0.931, 1.124], [4.752, 0.317, 3.188], [7.931, 4.347, 7.612], [3.969, 9.35, 7.866], [7.077, 9.968, 5.647], [9.59, 2.438, 4.695], [3.844, 10.811, 5.596], [8.203, 1.704, 6.786], [6.983, 5.259, 9.845], [4.338, 10.64, 10.591], [10.362, 1.556, 1.151], [10.621, 8.36, 5.96], [9.165, 10.08, 7.586], [10.209, 4.019, 9.354], [1.856, 9.063, 0.065], [10.091, 4.832, 2.007], [5.411, 6.428, 8.205]], "Ta": [[2.558, 3.27, 2.651], [3.403, 4.147, 10.131], [5.657, 5.27, 2.941], [8.031, 0.484, 8.282], [5.292, 10.015, 6.478], [10.638, 6.334, 1.105], [2.91, 9.956, 9.537], [7.179, 8.112, 4.643]], "Zr": [[3.909, 4.257, 6.776], [8.55, 8.555, 0.054], [10.745, 8.681, 7.904], [8.217, 3.752, 9.701], [5.427, 9.878, 1.679], [7.541, 3.527, 5.711], [2.444, 6.575, 4.219], [2.907, 7.393, 0.923], [0.802, 3.102, 5.386], [8.466, 0.68, 4.818], [10.836, 8.618, 3.785], [6.025, 1.993, 2.975]]}}, "structure_relaxed_by_dft": {"cubic_cell_side_angstrom": 10.729, "positions_angstrom": {"Hf": [[2.781, 10.462, 3.611], [2.408, 0.808, 6.761], [8.061, 1.115, 0.498], [0.338, 2.05, 9.117], [0.064, 10.209, 0.889], [6.898, 6.287, 7.356], [3.49, 7.357, 7.763], [9.47, 2.832, 2.709], [4.987, 1.576, 9.789], [9.776, 6.119, 5.746], [0.644, 5.495, 8.504], [5.818, 6.503, 10.134]], "O": [[4.005, 5.789, 0.105], [10.099, 8.183, 1.582], [9.877, 6.714, 7.845], [4.078, 2.734, 0.394], [2.752, 5.351, 8.459], [9.297, 1.199, 9.457], [0.51, 4.713, 6.65], [6.483, 6.509, 3.904], [4.038, 6.12, 2.751], [0.695, 6.317, 4.547], [6.574, 1.667, 4.96], [6.944, 2.068, 9.514], [9.515, 4.238, 4.673], [1.577, 3.545, 9.483], [1.249, 10.212, 7.92], [1.489, 7.491, 7.986], [4.62, 3.487, 2.953], [0.715, 2.973, 3.17], [2.268, 8.506, 4.379], [1.671, 0.97, 4.885], [3.25, 1.076, 8.663], [6.722, 8.927, 2.793], [2.716, 1.382, 2.374], [2.982, 2.75, 6.444], [2.438, 4.214, 4.329], [7.355, 10.266, 9.741], [8.948, 6.469, 0.041], [9.081, 9.546, 4.073], [7.941, 7.354, 5.979], [9.978, 9.095, 9.664], [2.199, 4.281, 1.193], [4.481, 3.42, 8.808], [5.926, 0.331, 7.71], [5.303, 7.921, 6.636], [5.896, 4.533, 6.208], [7.174, 7.606, 8.892], [0.621, 1.952, 7.171], [6.185, 8.139, 0.479], [3.652, 8.026, 9.752], [3.404, 6.122, 6.072], [3.611, 8.896, 2.014], [6.48, 5.397, 1.107], [0.928, 10.013, 2.697], [1.02, 6.261, 10.503], [9.178, 6.993, 3.71], [8.726, 10.054, 1.08], [8.004, 3.06, 1.112], [7.963, 1.254, 2.88], [7.044, 3.834, 3.516], [1.255, 0.591, 10.255], [1.411, 6.914, 2.292], [6.066, 0.968, 1.041], [4.825, 0.186, 3.175], [8.333, 4.962, 6.793], [3.615, 9.47, 7.731], [6.752, 9.674, 5.294], [9.72, 1.854, 4.67], [3.869, 10.603, 5.495], [8.101, 2.021, 6.858], [7.043, 5.103, 9.228], [4.23, 10.489, 10.507], [10.089, 1.477, 1.269], [10.494, 8.243, 5.77], [8.879, 10.262, 7.08], [9.937, 3.958, 9.308], [1.686, 8.996, 0.148], [9.87, 4.664, 1.687], [5.026, 6.088, 8.267]], "Ta": [[2.587, 3.201, 2.645], [3.215, 4.155, 10.172], [5.764, 5.2, 2.807], [7.853, 0.694, 8.222], [5.263, 9.789, 6.469], [10.55, 6.356, 1.217], [2.68, 9.985, 9.49], [7.663, 8.115, 4.176]], "Zr": [[4.026, 4.321, 6.987], [8.264, 8.525, 10.495], [10.54, 8.725, 7.697], [8.408, 4.47, 10.479], [5.37, 9.736, 1.524], [7.637, 3.559, 5.556], [2.612, 6.422, 4.263], [2.849, 7.408, 0.886], [0.7, 3.101, 5.311], [8.342, 0.486, 4.999], [0.165, 8.355, 3.764], [5.988, 1.862, 3.042]]}}, "run_times": ["melt and quench on the learned potential PET-MAD-S 1.6 (with VASP's single points, to correct its pressure), 6 runs (97 to 100 atoms): 5,055 to 9,411 s each on 4 vCPUs (AMD EPYC).", "r²SCAN+rVV10 relaxation in VASP, 6 runs (97 to 100 atoms): 232 to 2,013 s each on 16 vCPUs (AMD EPYC, Intel Xeon).", "r²SCAN response to a field in VASP, 4 runs (97 to 100 atoms): 1,619 to 1,820 s each on 16 vCPUs (AMD EPYC).", "r²SCAN+rVV10 force constants in VASP, 4 runs (97 to 100 atoms): 582 to 664 s each on 16 vCPUs (AMD EPYC, Intel Xeon).", "r²SCAN+rVV10 elastic constants in VASP, 6 runs (97 to 100 atoms): 553 to 1,333 s each on 16 vCPUs (AMD EPYC).", "HSE06 levels in VASP, 4 runs (97 to 100 atoms): 284 to 417 s each on 16 vCPUs (AMD EPYC).", "r²SCAN optical spectrum in VASP, 4 runs (97 to 100 atoms): 397 to 1,134 s each on 16 vCPUs (AMD EPYC)."]}